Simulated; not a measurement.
{"material": "amorphous SiO₂/largely crystalline HfO₂ with an oxide layer of 75% W and 25% Na", "family": "dipole layers between amorphous silica and largely crystalline hafnia", "design": {"dopant": "W", "codopant": "Na", "share": 25}, "added_cations_1e14_per_cm2": {"Na": 1.81, "W": 5.44}, "method": "Learned potentials made this structure. NEP89 quenched the two films, and PET-MAD relaxed them, and then, with every mass set to 25 u, melted the middle of the stack at 5000 K, held it at 3200 K for 4.5 ps, cooled it to 1400 K in 9 ps and then to 100 K, and relaxed it. r²SCAN at 500 eV (PAW, Γ point, dipole correction) then relaxed it for up to 12 steps, towards 0.12 eV/Å. Atoms tagged 0 stayed where the potentials put them, and those tagged 2 moved as one body. The undoped stacks' and crystalline oxides' values were calculated beforehand in the DFT code, with the same PAW files. A threshold shift is the vacuum step of a blank, which is the same stack with a layer of HfO₂, less this stack's.", "check_against_measurements": "This method missed its check: for six elements, differences between mean shifts were 0.32 V off, where 0.25 was allowed and predicting no change gives 0.44. That supports a large change's direction, and not its size. The other quantities are unchecked. No measured shift was compared for Na. No measured shift was compared for W.", "limits": "There is no silicon channel, gate metal or fixed charge, and the layer was put at the interface by hand. The potentials have no explicit long-range electrostatics. PET-MAD's energies favour large dipoles more than r²SCAN's do, so it probably exaggerates differences between layers. The slab's free faces can set its gap. The melt's height is fixed by an assumed volume for each oxide, which the added thickness mostly repeats.", "note": "This is one small glass. Its step scatters from glass to glass by 0.6 to 1.2 V, depending on the layer, so only the mean of many is a prediction. A state's shares are as the DFT code divides it among the atoms, and another division would give other shares.", "zero_of_the_shifts": "The blank only adds HfO₂ to HfO₂, which should shift nothing, yet its vacuum step lies 0.26 ± 0.05 V from that of the stack with no layer, for an unknown cause. So the zero of these shifts is unsure by about that much, and those from the blank were mostly more negative than the measured ones.", "threshold_shift_of_all_cells_V": {"mean": -0.614, "standard_error": 0.08, "cells": 126, "mean_from_the_stack_with_no_layer": -0.355}, "r2SCAN": {"vacuum_step_hafnia_less_silica_eV": -0.178, "slab_gap_eV": 2.849, "highest_filled_state_shares": {"O": 0.95, "Si": 0.0, "Hf": 0.05, "Na": 0.0, "W": 0.0}, "lowest_empty_state_shares": {"O": 0.35, "Si": 0.0, "Hf": 0.03, "Na": 0.0, "W": 0.61}, "threshold_shift_V": -0.838, "largest_force_left_eV_per_angstrom": 0.076, "dopants": {"Na": {"effective_coordination_number": 4.93, "oxygen_bond_angstrom": 2.43, "share_of_its_oxygens_on_Si": 0.5, "share_of_its_oxygens_on_Hf": 0.3}, "W": {"effective_coordination_number": 4.35, "oxygen_bond_angstrom": 1.818, "share_of_its_oxygens_on_Si": 0.04, "share_of_its_oxygens_on_Hf": 0.68}}, "Si_O_Si_bridges": 46, "oxygens_on_one_Si": 4, "O_O_bonds": 0}, "structure_from_the_learned_potentials": {"cell_angstrom": [10.5, 10.5, 30.0], "elements": "O Si O O O Si Si Si Si O O Si O O O O Si O O O O O O Si O Si O O O O O Si O O O O Si O O Si O O Si O Si Si O O O Si Si Si Si O Si Si O Si O O O Si Si O O O O O O O O O O Hf O O O Hf Hf Hf O O O Hf O O O O Hf Hf Hf Hf O Hf Hf O O O O O Hf Hf O O O Hf Hf Hf O O O O O O O Hf O O O O O O O Hf O O Hf Hf Hf O O Hf O O O O Hf O O O O O O Hf O O O Na O W O O W O O O O O O W O O W O O O Na O W W O", "tags": "100111011111110000011000110101110111101010111000010100011101000001110001222211122121211111112122112221212221222211121112211212122111221122112212111111111111111111111111111", "positions_angstrom": [[6.006, 0.601, 14.188], [4.524, 10.298, 5.79], [1.972, 4.996, 6.336], [3.314, 0.145, 9.723], [2.256, 5.839, 10.52], [4.108, 3.182, 12.076], [3.104, 3.962, 6.906], [9.801, 7.426, 11.973], [5.721, 0.843, 12.63], [1.585, 10.438, 11.696], [8.493, 6.715, 12.654], [0.068, 10.444, 12.246], [8.499, 0.718, 15.253], [7.722, 2.633, 10.207], [4.598, 0.019, 7.428], [3.506, 0.895, 5.127], [0.924, 6.164, 6.802], [7.426, 4.479, 6.183], [9.435, 8.549, 8.5], [0.892, 7.183, 12.389], [7.1, 0.468, 11.796], [1.912, 10.171, 6.732], [0.801, 6.593, 8.371], [9.848, 1.529, 6.134], [1.227, 8.31, 10.106], [7.055, 6.116, 12.067], [3.828, 8.836, 5.566], [5.498, 2.361, 12.126], [4.62, 3.964, 6.239], [4.081, 3.942, 13.52], [4.669, 6.421, 9.668], [10.495, 7.619, 9.288], [3.237, 8.404, 8.085], [4.382, 0.017, 12.13], [6.186, 7.429, 11.601], [3.489, 7.912, 11.476], [3.061, 0.526, 11.291], [7.57, 10.186, 7.384], [6.234, 5.453, 13.289], [2.565, 8.672, 6.61], [9.617, 1.195, 11.778], [9.697, 3.078, 6.541], [5.453, 4.447, 14.326], [7.664, 1.74, 20.123], [4.91, 7.687, 10.642], [2.15, 1.126, 6.01], [9.974, 0.565, 7.448], [9.91, 5.659, 6.418], [6.497, 2.114, 6.77], [3.589, 5.225, 9.804], [7.138, 0.727, 6.2], [8.221, 1.222, 10.871], [8.919, 4.444, 6.889], [8.658, 4.427, 8.508], [4.135, 9.626, 8.713], [7.385, 4.106, 9.497], [5.253, 8.943, 9.664], [2.002, 7.308, 11.162], [6.092, 4.233, 8.386], [2.936, 2.116, 11.677], [2.488, 2.455, 6.906], [8.942, 10.105, 8.266], [6.124, 3.7, 6.842], [1.508, 7.546, 6.128], [8.492, 1.073, 5.355], [7.232, 5.131, 10.761], [8.615, 0.203, 9.699], [9.625, 6.898, 10.443], [3.309, 4.565, 8.372], [6.03, 0.002, 5.254], [0.724, 1.404, 5.277], [4.232, 4.191, 10.844], [3.563, 2.713, 23.055], [5.313, 3.829, 23.336], [0.066, 5.239, 22.854], [5.306, 5.2, 24.805], [6.961, 6.662, 18.956], [6.812, 0.065, 20.815], [5.322, 7.888, 19.663], [7.066, 1.246, 24.446], [7.063, 10.49, 22.864], [7.602, 5.935, 16.093], [1.812, 10.45, 24.818], [3.698, 5.175, 20.591], [7.06, 7.963, 23.047], [5.304, 4.032, 21.16], [8.825, 6.548, 20.723], [5.737, 0.194, 16.766], [0.948, 5.616, 17.731], [1.847, 8.199, 19.254], [10.483, 5.118, 20.786], [3.767, 3.902, 17.333], [3.551, 5.24, 22.855], [7.076, 5.292, 20.717], [8.816, 3.828, 23.339], [8.809, 5.203, 24.806], [1.626, 9.13, 21.152], [8.386, 2.193, 17.496], [8.818, 10.45, 24.816], [5.313, 10.451, 24.819], [5.31, 9.081, 23.346], [6.784, 1.736, 15.854], [3.56, 10.489, 22.862], [1.8, 7.369, 17.407], [0.065, 2.713, 23.057], [3.556, 6.491, 24.44], [1.813, 3.83, 23.343], [0.178, 10.455, 20.758], [0.064, 10.491, 22.858], [0.059, 7.965, 23.05], [5.317, 2.393, 24.866], [1.805, 7.644, 24.87], [9.581, 6.861, 17.777], [2.106, 1.178, 20.505], [2.51, 4.653, 18.736], [3.564, 1.244, 24.446], [5.782, 3.057, 17.159], [3.403, 7.134, 19.934], [2.128, 4.427, 16.223], [1.816, 2.393, 24.873], [5.311, 7.641, 24.868], [0.338, 0.287, 16.715], [6.973, 9.221, 19.38], [7.058, 6.494, 24.435], [5.482, 6.488, 21.037], [7.056, 5.239, 22.85], [6.493, 5.007, 17.492], [8.811, 9.081, 23.342], [0.065, 1.242, 24.446], [3.941, 8.973, 15.2], [3.319, 2.016, 18.044], [8.688, 8.083, 19.336], [7.067, 2.714, 23.052], [8.806, 7.643, 24.867], [5.325, 9.215, 21.225], [5.05, 1.176, 20.222], [1.809, 9.081, 23.343], [3.558, 7.964, 23.056], [1.843, 4.344, 21.231], [6.494, 3.246, 14.623], [1.81, 5.201, 24.816], [8.814, 2.394, 24.873], [8.794, 9.566, 21.126], [0.059, 6.495, 24.44], [9.617, 2.939, 15.213], [0.802, 6.531, 19.67], [0.884, 4.487, 13.4], [1.587, 8.461, 15.382], [8.18, 8.82, 17.305], [5.408, 9.02, 16.119], [9.69, 8.006, 15.0], [8.82, 3.936, 21.186], [3.482, 0.914, 19.452], [10.182, 1.589, 19.64], [10.162, 4.172, 18.91], [7.501, 4.166, 19.015], [9.664, 9.076, 12.054], [0.271, 10.482, 13.875], [3.384, 9.709, 18.889], [8.841, 2.714, 19.119], [6.803, 8.272, 15.225], [1.385, 2.179, 15.054], [10.313, 1.089, 15.296], [4.841, 5.118, 18.586], [4.943, 5.024, 15.785], [10.377, 5.383, 15.916], [7.882, 9.499, 13.675], [5.086, 7.976, 17.526], [0.678, 3.987, 15.013], [8.632, 7.446, 16.273], [10.465, 9.171, 19.181]]}, "structure_after_r2SCAN": {"cell_angstrom": [10.5, 10.5, 30.0], "elements": "O Si O O O Si Si Si Si O O Si O O O O Si O O O O O O Si O Si O O O O O Si O O O O Si O O Si O O Si O Si Si O O O Si Si Si Si O Si Si O Si O O O Si Si O O O O O O O O O O Hf O O O Hf Hf Hf O O O Hf O O O O Hf Hf Hf Hf O Hf Hf O O O O O Hf Hf O O O Hf Hf Hf O O O O O O O Hf O O O O O O O Hf O O Hf Hf Hf O O Hf O O O O Hf O O O O O O Hf O O O Na O W O O W O O O O O O W O O W O O O Na O W W O", "tags": "100111011111110000011000110101110111101010111000010100011101000001110001222211122121211111112122112221212221222211121112211212122111221122112212111111111111111111111111111", "positions_angstrom": [[5.904, 0.555, 14.096], [4.524, 10.298, 5.79], [1.972, 4.996, 6.336], [3.259, 0.139, 9.662], [2.274, 5.848, 10.526], [4.064, 3.166, 11.956], [3.104, 3.962, 6.906], [9.806, 7.426, 11.984], [5.643, 0.814, 12.542], [1.514, 10.467, 11.63], [8.49, 6.683, 12.611], [0.021, 10.448, 12.23], [8.401, 0.812, 15.072], [7.696, 2.63, 10.187], [4.598, 0.019, 7.428], [3.506, 0.895, 5.127], [0.924, 6.164, 6.802], [7.426, 4.479, 6.183], [9.435, 8.549, 8.5], [0.918, 7.249, 12.399], [7.026, 0.442, 11.711], [1.912, 10.171, 6.732], [0.801, 6.593, 8.371], [9.848, 1.529, 6.134], [1.252, 8.313, 10.086], [7.054, 6.131, 12.003], [3.828, 8.836, 5.566], [5.435, 2.329, 12.035], [4.62, 3.964, 6.239], [3.985, 3.942, 13.38], [4.669, 6.456, 9.632], [10.506, 7.626, 9.29], [3.237, 8.404, 8.085], [4.293, 0.016, 12.056], [6.224, 7.465, 11.536], [3.507, 7.92, 11.461], [2.987, 0.541, 11.218], [7.57, 10.186, 7.384], [6.152, 5.46, 13.147], [2.565, 8.672, 6.61], [9.54, 1.201, 11.813], [9.697, 3.078, 6.541], [5.362, 4.457, 14.16], [7.37, 1.787, 19.85], [4.922, 7.708, 10.621], [2.15, 1.126, 6.01], [9.974, 0.565, 7.448], [9.91, 5.659, 6.418], [6.497, 2.114, 6.77], [3.599, 5.254, 9.78], [7.138, 0.727, 6.2], [8.18, 1.22, 10.854], [8.919, 4.444, 6.889], [8.658, 4.427, 8.508], [4.135, 9.626, 8.713], [7.381, 4.102, 9.482], [5.263, 8.976, 9.658], [2.018, 7.322, 11.156], [6.092, 4.233, 8.386], [2.874, 2.138, 11.54], [2.488, 2.455, 6.906], [8.942, 10.105, 8.266], [6.124, 3.7, 6.842], [1.508, 7.546, 6.128], [8.492, 1.073, 5.355], [7.244, 5.15, 10.709], [8.64, 0.216, 9.693], [9.674, 6.883, 10.452], [3.309, 4.565, 8.372], [6.03, 0.002, 5.254], [0.724, 1.404, 5.277], [4.274, 4.19, 10.756], [3.292, 2.72, 22.728], [5.042, 3.837, 23.009], [-0.205, 5.247, 22.528], [5.035, 5.208, 24.478], [6.719, 6.711, 18.645], [6.54, 0.077, 20.492], [5.051, 7.924, 19.32], [6.794, 1.254, 24.119], [6.792, 10.497, 22.537], [7.427, 5.964, 15.789], [1.54, 10.458, 24.491], [3.437, 5.212, 20.284], [6.789, 7.971, 22.72], [5.037, 4.064, 20.826], [8.572, 6.567, 20.408], [5.582, 0.215, 16.605], [0.731, 5.639, 17.428], [1.596, 8.231, 18.94], [10.239, 5.152, 20.462], [3.555, 3.939, 17.053], [3.28, 5.248, 22.528], [6.8, 5.338, 20.413], [8.545, 3.836, 23.012], [8.538, 5.211, 24.479], [1.37, 9.143, 20.83], [8.152, 2.251, 17.273], [8.547, 10.458, 24.489], [5.042, 10.459, 24.492], [5.039, 9.089, 23.019], [6.63, 1.78, 15.772], [3.289, 10.496, 22.535], [1.571, 7.388, 17.092], [-0.206, 2.721, 22.73], [3.285, 6.499, 24.113], [1.542, 3.838, 23.016], [-0.077, 10.47, 20.445], [-0.207, 10.498, 22.531], [-0.212, 7.972, 22.723], [5.046, 2.401, 24.539], [1.534, 7.651, 24.543], [9.36, 6.854, 17.506], [1.846, 1.149, 20.112], [2.272, 4.648, 18.433], [3.293, 1.252, 24.119], [5.533, 3.099, 16.942], [3.147, 7.16, 19.602], [1.958, 4.5, 15.89], [1.544, 2.401, 24.546], [5.04, 7.648, 24.541], [0.209, 0.668, 16.658], [6.719, 9.251, 19.051], [6.787, 6.501, 24.108], [5.222, 6.536, 20.712], [6.784, 5.247, 22.524], [6.262, 5.125, 17.224], [8.54, 9.089, 23.015], [-0.206, 1.25, 24.119], [3.818, 9.07, 14.872], [3.074, 2.031, 17.676], [8.438, 8.121, 19.042], [6.796, 2.722, 22.725], [8.535, 7.651, 24.54], [5.054, 9.237, 20.887], [4.778, 1.182, 19.889], [1.538, 9.089, 23.016], [3.287, 7.972, 22.729], [1.577, 4.366, 20.911], [6.39, 3.258, 14.476], [1.538, 5.209, 24.49], [8.543, 2.402, 24.546], [8.531, 9.576, 20.798], [-0.212, 6.503, 24.113], [9.481, 3.054, 14.992], [0.579, 6.557, 19.364], [0.638, 4.579, 13.03], [1.542, 8.357, 14.971], [8.002, 8.835, 17.002], [5.285, 9.096, 15.794], [9.555, 8.051, 14.729], [8.569, 3.932, 20.84], [3.237, 0.913, 19.075], [9.914, 1.663, 19.438], [9.923, 4.217, 18.599], [7.24, 4.224, 18.718], [9.644, 9.075, 11.983], [0.224, 10.463, 13.851], [3.156, 9.698, 18.523], [8.581, 2.782, 18.92], [6.668, 8.309, 14.904], [1.236, 2.299, 14.66], [10.187, 1.231, 15.139], [4.594, 5.204, 18.287], [4.796, 5.09, 15.561], [10.213, 5.485, 15.567], [7.885, 9.587, 13.553], [4.927, 8.001, 17.153], [0.518, 4.093, 14.662], [8.475, 7.455, 15.98], [10.218, 9.209, 18.858]]}, "run_times": ["melt and quench of 2 cells with the learned potential PET-MAD, 64 runs (171 atoms): 2,325 to 6,696 s each on 4 vCPUs (AMD EPYC, Intel Xeon).", "r²SCAN relaxation, 127 runs (171 atoms): 141 to 1,203 s each on 16 vCPUs (AMD EPYC, Intel Xeon).", "HSE06 single point, 4 runs (171 atoms): 728 to 1,085 s each on 16 vCPUs (AMD EPYC, Intel Xeon)."]}